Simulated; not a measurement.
{"formula": "Mn2SeBr2", "space_group": "R-3m", "property": "relaxed structure and formation energy", "method": {"name": "r²SCAN+rVV10", "program": "dft", "known_error": "On layered crystals in our tests, it missed measured formation enthalpies by 0.08 eV per atom and volumes by 1.9% on average. Its competing phases and elements may have used any of our builds. Put on one zero, their energies agreed within 0.13 meV per atom in nine of ten, but about one magnetic run in fifty ended in another state."}, "notes": ["A learned potential took the relaxation's first steps, and DFT finished it. No distortion of lower symmetry was looked for, except any that an order of spins or orbitals brings, so the crystal may be unstable against one.", "The hull is built from a list of measured and predicted phases of these elements, in the same method. Most of those were relaxed by a learned potential and then loosely by DFT, which in a few left the potential's cell as it was.", "In our tests the cohesive energies of 22 transition metals missed by 0.4 eV per atom on average, and a compound carries its elements' errors in proportion.", "Our list of phases has no other structure of this formula, so none was compared.", "Without a U, the gap in r²SCAN+rVV10 of a compound with moments on an open d shell can be several times too narrow.", "r²SCAN+rVV10 can choose the wrong magnetic order, or give one to a crystal that really has none."], "structure": {"cell": {"a": 3.827, "c": 28.019}, "sites": [["Mn", "6c", 0, 0, 0.3891], ["Se", "3a", 0, 0, 0], ["Br", "6c", 0, 0, 0.2237]], "relaxed_in": "r²SCAN+rVV10", "before_relaxation": {"source": "a calculated one from the Alexandria database", "space_group": "R-3m", "cell": {"a": 3.88, "c": 30.403}, "sites": [["Mn", "6c", 0, 0, 0.3855], ["Se", "3a", 0, 0, 0], ["Br", "6c", 0, 0, 0.2314]]}}, "values": {"formation_energy_eV_per_atom": -1.09, "energy_above_hull_meV_per_atom": 14, "cohesive_energy_eV_per_atom": 3.61, "band_gap_eV": 2.21, "gap_is_direct": false, "least_direct_gap_eV": 2.58, "density_g_per_cm3": 4.89, "volume_Å3_per_atom": 23.69, "magnetic_order": "antiferromagnetic", "kind_of_order_is_decided_in_this_method": true, "net_moment_μB_per_formula_unit": 0.0, "dimensions_of_bonding": 2, "is_polar": false, "nearest_neighbours_Å": {"Mn–Br": 2.68, "Mn–Se": 2.71}, "neighbours": {"Mn": "3 Br at 2.68 Å and 3 Se at 2.71 Å [MnBr₃Se₃ octahedron]", "Se": "6 Mn at 2.71 Å", "Br": "3 Mn at 2.68 Å"}, "shortest_distances_of_other_pairs_Å": {"Mn–Mn": 3.83}, "lowest_mixture_of_other_formulas": [{"formula": "MnBr2", "space_group": "P-3m1", "share_of_atoms": 0.6, "formation_energy_eV_per_atom": -1.219, "structure_is_from": "the Materials Project"}, {"formula": "MnSe", "space_group": "P6_3/mmc", "share_of_atoms": 0.4, "formation_energy_eV_per_atom": -0.93, "structure_is_from": "the Materials Project"}], "energy_above_that_mixture_meV_per_atom": 14}, "measured": ["Measured on Mn2SeBr2 (high-temperature phase): density 4.59 g/cm³ (brownish form after heating to 100 C)."], "notes_on_the_results": {"notes": ["Through its 3 Se and 3 Br, Mn shares edges with 9 Mn, and corners with 3 Mn (Mn–Se–Mn 180°).", "The strongest bonds, judged by their lengths, form layers, and the shortest contact between those is Br–Br at 3.89 Å.", "The formation energy is relative to antiferromagnetic δ-Mn (lower in r²SCAN+rVV10 than its usual form), trigonal Se and solid Br₂.", "The band gap is indirect, from the zone-boundary point k = (0, 0, 1.5) to the zone-boundary point k = (0.5, 0, 0.5). The least direct gap lies at the zone-boundary point k = (0.5, 0, 0.5). Here k is in the reciprocal axes of the conventional cell."]}, "run_times": {"relaxation_and_ground_state": ["The learned potential PET-OMat, first guess at the structure, which DFT may not use (5 atoms): 8 s on 4 vCPUs (Intel Xeon).", "r²SCAN+rVV10 single point, 14 runs (spin-polarised): from 6 s (5 atoms, 100 k-points, light settings) to 18 s (5 atoms, 432 k-points, light settings) on 4 vCPUs (Intel Xeon), summing to 2.3 min.", "r²SCAN+rVV10 single point, 3 runs (10 atoms, spin-polarised, light settings): from 7 s (200 k-points) to 13 s (216 k-points) on 16 vCPUs (Intel Xeon), summing to 32 s.", "r²SCAN+rVV10 relaxation, 3 runs (5 atoms, 100 k-points, spin-polarised): from 8 s (2 steps) to 28 s (7 steps) on 4 vCPUs (Intel Xeon), summing to 60 s.", "r²SCAN+rVV10 relaxation, 2 runs (5 atoms, 432 k-points, spin-polarised, 2 steps): 7 to 10 s each on 16 vCPUs (Intel Xeon).", "r²SCAN+rVV10 single point with band energies (5 atoms, 432 k-points, bands at 82 k-points, spin-polarised): 14 s on 16 vCPUs (Intel Xeon).", "r²SCAN+rVV10 single point with band energies (5 atoms, 432 k-points, bands at 34 k-points, spin-polarised): 30 s on 4 vCPUs (Intel Xeon).", "Together these used 33 vCPU-minutes."]}}